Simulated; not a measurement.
{"formula": "Ba2Pt6InAl", "space_group": "R-3m", "property": "orbital make-up of the electronic states", "method": {"name": "r²SCAN, with Löwdin's projections of the states", "program": "our DFT code", "known_error": "In our tests on 61 crystals, our DFT code and VASP agreed within 0.05 eV on a centre and 1 point on a share nine times in ten, but another choice of orbitals often changes a share by 10 to 60% of itself, and typically moves a centre by 0.1 eV, or by 0.3 for an early metal's d and 0.7 for a metal's p."}, "notes": ["Our DFT code projects the states on free atoms' orbitals, made orthogonal by Löwdin's method, and our own script averages over energy, so counts and shares are approximate.", "A shell's centre is the mean energy of the middle 80% of its filled states, over all its element's atoms, and its marks are the means around their 10% and 90% points. Its count includes its share of the bonds, so a formally empty shell has one too.", "Energies are from the Fermi level, and states are counted down to −12 eV, or −17 for Ba 5p, In 5s, In 5p and Al 3p. A shell may have gaps between its marks, so its centre is a mean and needn't be a level. Weight in a distant band can pull a mark far out, and the centre too.", "Densities of states are of both spins, and are converged to about 5%, except beside narrow peaks and in dips. Those at the Fermi level are averaged over about 0.1 eV, so beside a steep edge they take in its tail.", "The rest of the states lies in shells that aren't named, such as most elements' outer s, or in no orbital, as between the atoms. Most metals' empty p shells aren't projected on, so their neighbours' counts and shares take in part of that weight.", "The empty d shell of Ba is projected on for the shares, and not for the counts.", "The d shell of Ba is wide enough to take in part of the neighbours' states, so its weight at the Fermi level can be too high.", "These states are calculated without spin–orbit coupling, which would split Ba 5p, In 5p and Pt 5d."], "structure": {"cell": {"a": 6.801, "c": 17.256}, "sites": [["Ba", "6c", 0, 0, 0.2913], ["Pt", "18h", 0.1334, 0.8666, 0.1264], ["In", "3a", 0, 0, 0], ["Al", "3b", 0, 0, 0.5]], "relaxed_in": "r²SCAN", "starting_structure": "a calculated one from the Alexandria database"}, "values": {"filled_shells": {"Ba 5p": {"electrons_per_atom": 6.0, "centre_eV": -13.76, "lower_mark_eV": -13.9, "upper_mark_eV": -13.5}, "Pt 5d": {"electrons_per_atom": 9.2, "centre_eV": -2.96, "lower_mark_eV": -4.9, "upper_mark_eV": -1.2}, "In 5s": {"electrons_per_atom": 1.3, "centre_eV": -6.27, "lower_mark_eV": -8.1, "upper_mark_eV": -2.4}, "In 5p": {"electrons_per_atom": 2.4, "centre_eV": -3.03, "lower_mark_eV": -6.5, "upper_mark_eV": -0.6}, "Al 3p": {"electrons_per_atom": 2.2, "centre_eV": -3.66, "lower_mark_eV": -6.4, "upper_mark_eV": -0.9}}, "states_at_the_fermi_level_per_eV_per_atom": 0.19, "mean_states_per_eV_per_atom_in_ranges_from_the_fermi_level": {"−1.5 to 0 eV": 0.76, "−0.3 to 0 eV": 0.25, "0 to 0.3 eV": 0.17, "0 to 1.5 eV": 0.41}, "shares_at_the_fermi_level_percent": {"Pt 5d": 48, "Ba 5d": 13, "Al 3p": 10, "In 5p": 6, "In 5s": 1, "the rest": 22}, "states_at_the_fermi_level_per_eV_per_atom_of_its_element": {"Ba 5d": 0.13, "Pt 5d": 0.15, "In 5s": 0.014, "In 5p": 0.11, "Al 3p": 0.2}}, "ground_state": {"method": "r²SCAN", "program": "our DFT code", "energy_above_hull_meV_per_atom": 80, "magnetic_order": "none"}, "notes_on_the_results": {"notes": ["Within 1.5 eV of the Fermi level the density of states, per eV and atom and averaged over about 0.1 eV, is highest (1.90) at −1.40 eV. It stays above half of that from −2.78 to −1.18 eV, which reaches beyond those 1.5 eV. Within 1.5 eV of the Fermi level it is lowest (0.15) at +0.10 eV.", "The remaining notes are on the crystal's structure and ground state.", "The crystal's relaxation began in space group C2/m with 10 atoms in the primitive cell, and ended within 0.03 Å of the higher symmetry of space group R-3m.", "Spin–orbit coupling takes the ground state's density of states at the Fermi level from 0.19 to 0.12 per eV per atom."]}, "run_times": {"this_property": ["Our DFT code, r²SCAN single point with density of states, 2 runs (10 atoms, 7×7×7 k-mesh, 12×12×12 k-mesh for the density of states): 54 to 73 s each on 16 vCPUs.", "Of these, the runs added for the analysis of the shells (methods run: r²SCAN) used 19 vCPU-minutes.", "Of these, the runs added for the analysis of the Fermi level (methods run: r²SCAN) used 14 vCPU-minutes.", "A calculation may also rest on runs that weren't added for it."]}}